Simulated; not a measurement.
{"formula": "Hf2InC", "space_group": "P6_3/mmc", "property": "relaxed structure and ground state", "method": {"name": "PBE", "program": "dft", "in_general": "The crystal is relaxed with density functional theory in a plane-wave PAW code, using PBE, a GGA functional, with spin. DFT starts from a learned potential's guess (PET-MAD or PET-OMat) where that lies near the starting structure, and from the starting structure too where the guess goes far. A few collinear magnetic orders are tried wherever a moment survives, and the relaxation keeps the starting symmetry unless such an order lowers it. All this is at 0 K, for perfectly ordered crystals, without zero-point energy, spin–orbit coupling, a Hubbard U or long-range dispersion forces."}, "structure": {"cell": {"a": 3.327, "c": 14.881}, "sites": [["Hf", "4f", "1/3", "2/3", 0.582], ["In", "2c", "1/3", "2/3", 0.25], ["C", "2a", 0, 0, 0]], "relaxed_in": "PBE", "starting_structure": "a calculated one from the Materials Project", "before_relaxation": {"space_group": "P6_3/mmc", "cell": {"a": 3.31, "c": 14.773}, "sites": [["Hf", "4f", "1/3", "2/3", 0.5823], ["In", "2c", "1/3", "2/3", 0.25], ["C", "2a", 0, 0, 0]]}}, "values": {"volume_Å3_per_atom": 17.83, "density_g_per_cm3": 11.26, "formation_energy_eV_per_atom": -0.701, "band_gap_eV": 0.0, "magnetic_order": "none"}, "notes_on_the_results": {"notes": ["Relaxed Hf₂InC: space group P6_3/mmc, 8 atoms in the primitive cell, 17.83 Å³ per atom, 11.26 g/cm³", "Neighbours: Hf has 3 C at 2.28 Å, 9 Hf (3 at 3.11 and 6 at 3.33 Å) and 3 In at 3.15 Å. In has 6 Hf at 3.15 Å and 6 In at 3.33 Å [anticuboctahedron]. C has 6 Hf at 2.28 Å [CHf₆ octahedron, angles 86 to 94°].", "Formation energy: −0.701 eV per atom, from hcp Hf (space group P6_3/mmc), tetragonal In (space group I4/mmm) and graphite (space group P6_3/mmc).", "Magnetism: no moments. No lower state came from starting with parallel spins.", "Band gap (PBE): none, so it is a metal. The density of states at the Fermi level, averaged over about 0.1 eV, is 0.25 per eV per atom."]}, "run_times": {"this_calculation": ["PBE single point, 5 runs (8 atoms): from 5 s (363 k-points, light settings) to 18 s (900 k-points) on 4 vCPUs, summing to 53 s.", "PBE relaxation (8 atoms, 363 k-points, 6 steps): 20 s on 4 vCPUs (Intel Xeon).", "PBE single point with band energies (8 atoms, 432 k-points, bands at 150 k-points): 27 s on 4 vCPUs (Intel Xeon).", "Together these used 6.7 vCPU-minutes."]}}